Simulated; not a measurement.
{"formula": "Cu2BeSnSe4", "space_group": "I-4", "property": "band gap", "method": {"name": "HSE06, without phonons or spin–orbit coupling, but for the values that name the coupling", "program": "dft", "known_error": "In our tests on 80 compounds of Cu or Ag, HSE06 missed the measured gap by 0.35 eV on average, and was usually too narrow."}, "notes": ["The change that spin–orbit coupling makes to the gap is from HSE06 made self-consistent with it."], "structure": {"cell": {"a": 5.595, "c": 11.013}, "sites": [["Cu", "2a", 0, 0, 0], ["Cu", "2c", 0, 0.5, 0.25], ["Be", "2b", 0, 0, 0.5], ["Sn", "2d", 0, 0.5, 0.75], ["Se", "8g", 0.224, 0.2506, 0.3871]], "relaxed_in": "r²SCAN", "starting_structure": "a calculated one, made by putting other elements into a structure from the Materials Project or the Crystallography Open Database and relaxing it with the learned potential PET-OMat"}, "values": {"band_gap_eV": 1.2, "gap_type": "direct", "valence_top_at": "Γ", "conduction_bottom_at": "Γ", "least_direct_gap_eV": 1.2, "band_gap_with_spin_orbit_eV": 1.12, "least_direct_gap_with_spin_orbit_eV": 1.12}, "ground_state": {"method": "r²SCAN", "program": "dft", "energy_above_hull_meV_per_atom": 18, "band_gap_eV": 0.48, "band_gap_with_spin_orbit_eV": 0.45, "magnetic_order": "none"}, "run_times": {"this_property": ["HSE06 single point with band energies (8 atoms, 5×5×5 k-mesh, bands at 1 k-point): 62 s on 16 vCPUs (AMD EPYC).", "HSE06 single point (8 atoms, 3×3×3 k-mesh): 15 s on 16 vCPUs (AMD EPYC).", "HSE06+SOC single point (8 atoms, 3×3×3 k-mesh): 47 s on 16 vCPUs (AMD EPYC).", "Together these used 33 vCPU-minutes."]}}